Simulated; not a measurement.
{"material": "NbSi2", "structure_type": "C40", "space_group": "P6_222 (180)", "method": "Plane-wave PAW DFT, on a perfect, fully ordered crystal. r²SCAN, PBEsol and RPBE each relaxed it at 0 K within its space group, and searched its primitive cell for a lower electronic or magnetic state. Each keeps its own lattice. The main method is r²SCAN, whose lattice and moments any further method takes, with no such search. Spin–orbit coupling is left out unless it's named. The linearised Boltzmann equation was solved with harmonic phonons and their couplings from density-functional perturbation theory. It leaves out thermal expansion, anharmonicity, defects, and scattering by other electrons or by spins. A mean resistivity is that of the mean conductivity. A mean free path is the Fermi surface's ρλ over the resistivity, unless it's weighted by the current.", "lab_check": "This method missed its lab check. At room temperature the main method differed from the measured phonon-limited resistivities of 10 compounds by a factor of 1.6 on average (7 too low). Studies of one compound can differ by 70%. It differed from 16 less certain values, most of which include defects' resistance, by a factor of 1.9 on average (15 too low).", "conventional_cell_by_method": {"r²SCAN": {"a_A": 4.7945, "c_A": 6.5815}, "PBEsol": {"a_A": 4.7688, "c_A": 6.5731}, "RPBE": {"a_A": 4.8346, "c_A": 6.6427}}, "primitive_cell_in_r²SCAN": {"vectors_A": [[4.7945, 0.0, 0.0], [-2.3972, 4.1521, 0.0], [0.0, 0.0, 6.5815]], "fractional_sites": [["Nb", 0.0, 0.5, 0.1667], ["Nb", 0.5, 0.5, 0.8333], ["Nb", 0.5, 0.0, 0.5], ["Si", 0.8415, 0.683, 0.5], ["Si", 0.1585, 0.8415, 0.8333], ["Si", 0.683, 0.8415, 0.1667], ["Si", 0.1585, 0.317, 0.5], ["Si", 0.8415, 0.1585, 0.8333], ["Si", 0.317, 0.1585, 0.1667]]}, "by_method": {"r²SCAN": {"resistivity_uohm_cm": {"295 K": {"along a": 39.9, "along c": 21.2, "mean": 30.8}, "373 K": {"along a": 53.3, "along c": 28.4, "mean": 41.2}, "673 K": {"along a": 104.0, "along c": 55.5, "mean": 80.6}}, "at_295_K": {"mean_free_path_nm": {"along a": 5.06, "along c": 9.49}, "current_weighted_mean_free_path_nm": {"along a": 5.85, "along c": 12.4}}, "on_the_0_K_Fermi_surface": {"electron_phonon_coupling": 0.37, "transport_coupling": {"along a": 0.372, "along c": 0.332}, "log_mean_phonon_meV": 28.1, "squared_plasma_energy_eV2": {"along a": 9.82, "along c": 16.4}}}, "PBEsol": {"resistivity_uohm_cm": {"295 K": {"along a": 40.7, "along c": 22.1, "mean": 31.8}, "373 K": {"along a": 54.3, "along c": 29.6, "mean": 42.5}, "673 K": {"along a": 104.0, "along c": 56.7, "mean": 81.5}}, "at_295_K": {"mean_free_path_nm": {"along a": 4.85, "along c": 8.54}, "current_weighted_mean_free_path_nm": {"along a": 5.61, "along c": 11.3}}, "on_the_0_K_Fermi_surface": {"electron_phonon_coupling": 0.355, "transport_coupling": {"along a": 0.352, "along c": 0.322}, "log_mean_phonon_meV": 28.4, "squared_plasma_energy_eV2": {"along a": 9.15, "along c": 15.7}}}, "RPBE": {"resistivity_uohm_cm": {"295 K": {"along a": 44.0, "along c": 24.1, "mean": 34.5}, "373 K": {"along a": 58.5, "along c": 32.3, "mean": 46.1}, "673 K": {"along a": 112.0, "along c": 61.8, "mean": 88.0}}, "at_295_K": {"mean_free_path_nm": {"along a": 4.62, "along c": 8.22}, "current_weighted_mean_free_path_nm": {"along a": 5.34, "along c": 10.8}}, "on_the_0_K_Fermi_surface": {"electron_phonon_coupling": 0.377, "transport_coupling": {"along a": 0.374, "along c": 0.341}, "log_mean_phonon_meV": 27.1, "squared_plasma_energy_eV2": {"along a": 8.88, "along c": 14.8}}}, "r²SCAN with spin–orbit coupling": {"resistivity_uohm_cm": {"295 K": {"along a": 40.0, "along c": 21.3, "mean": 31.0}, "373 K": {"along a": 53.5, "along c": 28.6, "mean": 41.5}, "673 K": {"along a": 104.0, "along c": 55.7, "mean": 80.7}}, "at_295_K": {"mean_free_path_nm": {"along a": 5.03, "along c": 9.46}, "current_weighted_mean_free_path_nm": {"along a": 5.83, "along c": 12.3}}, "on_the_0_K_Fermi_surface": {"electron_phonon_coupling": 0.371, "transport_coupling": {"along a": 0.372, "along c": 0.333}, "log_mean_phonon_meV": 28.1, "squared_plasma_energy_eV2": {"along a": 9.79, "along c": 16.4}}}}, "mean_resistivity_at_295_K": {"range_across_methods_as_percent_of_their_mean": 11.0, "over_copper's_in_the_same_functional": {"r²SCAN": 18.6, "PBEsol": 19.6, "RPBE": 18.5, "r²SCAN with spin–orbit coupling": 18.7}}, "convergence_in_r²SCAN_at_295_K": {"meshes": {"electrons": [16, 16, 8], "phonons": [4, 4, 2], "scattering": [16, 16, 8]}, "compared_with": "only a scattering mesh of half the divisions", "largest_change_of_the_resistivity_along_an_axis_percent": 0.4}, "run_times": ["r²SCAN relaxation of the crystal, with a search for lower electronic states, in the DFT code (9 atoms): 73 s on 16 vCPUs (AMD EPYC).", "PBEsol relaxation of the crystal, with a search for lower electronic states, in the DFT code (9 atoms): 27 s on 32 vCPUs (AMD EPYC).", "RPBE relaxation of the crystal, with a search for lower electronic states, in the DFT code (9 atoms): 27 s on 32 vCPUs (AMD EPYC).", "r²SCAN phonons and phonon-limited resistivity, in the DFT code, 2 runs (9 atoms): 1,199 to 1,311 s each on 32 vCPUs (AMD EPYC).", "PBEsol phonons and phonon-limited resistivity, in the DFT code, 2 runs (9 atoms): 372 to 405 s each on 32 vCPUs (AMD EPYC).", "RPBE phonons and phonon-limited resistivity, in the DFT code, 2 runs (9 atoms): 450 to 511 s each on 32 vCPUs (AMD EPYC).", "r²SCAN with spin–orbit coupling phonons and phonon-limited resistivity, in the DFT code, 2 runs (9 atoms): 6,319 to 6,814 s each on 32 vCPUs (AMD EPYC)."]}